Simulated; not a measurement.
{"formula": "NaSm3SiS7", "space_group": "P6_3", "property": "large polarons", "method": {"name": "r²SCAN, by Fröhlich's model and Feynman's solution of it, from the band masses, the Born charges and the vibrations at Γ", "program": "our DFT code", "known_error": "In our tests on six simple semiconductors and halides, the electrons' coupling lay within 20% of the value that follows from measurements in five (listed by Devreese, arXiv:cond-mat/0004497) and was half of it in CuCl (whose measured phonon we took from memory), and holes, edges of d or f bands and compounds of Pb, Bi or Po weren't tested; none of those tests used our PAW files with 4f in the core."}, "notes": ["With 4f held in the core, the band edges are those of the other electrons, and the real crystal may have a 4f level between them.", "Masses are in electron masses, at the polar phonons' energy from each band edge, and α is the Fröhlich coupling. The model leaves out short-range forces, which can trap a carrier whatever its α.", "Here k is in the reciprocal vectors of the cell that is given.", "The remaining notes are on the crystal's structure and ground state.", "Sm is calculated as trivalent, with its 4f electrons held in the core, so their moment and levels are left out. Its PAW file is pslibrary's, regenerated with an added f projector that was set by agreement with VASP.", "Sm's empty 4f level may really lie below the conduction band, and narrow the gap.", "The gap in r²SCAN is usually too narrow, unless a real 4f level lies inside it."], "values": {"electron_frohlich_coupling": 1.79, "electron_polaron_binding_meV": 61, "electron_polaron_mass_m_e": 1.3, "hole_frohlich_coupling": 2.44, "hole_polaron_binding_meV": 83, "hole_polaron_mass_m_e": 3.0, "mean_longitudinal_polar_phonon_meV": 33}, "structure": {"cell": {"a": 10.153, "c": 5.735}, "sites": [["Na", "2a", 0, 0, 0], ["Sm", "6c", 0.1255, 0.3609, 0.2697], ["Si", "2b", "1/3", "2/3", 0.8582], ["S", "2b", "1/3", "2/3", 0.4918], ["S", "6c", 0.0898, 0.2585, 0.7488], ["S", "6c", 0.1129, 0.5901, 0.0045]], "relaxed_in": "r²SCAN", "starting_structure": "a calculated one from the Materials Project"}, "ground_state": {"method": "r²SCAN", "program": "our DFT code", "energy_above_hull_meV_per_atom": 24, "magnetic_order_without_4f_moments": "none"}, "notes_on_the_results": {"notes": ["ε∞ is 6.30 and ε₀ is 15.2, and 1/ε∞ − 1/ε₀, as a mean over directions, is 0.0926. The longitudinal polar modes that screen most lie between 22 and 63 meV.", "Electrons, at K: the conductivity mass is 0.89, and α uses ⟨√m⟩² = 0.88. Summed over the polar modes, α is 1.79, and with a mean phonon of 33 meV the length √(ħ/2mω) is 11.4 Å. The polaron is bound by 60.8 meV, and its mass is 1.3.", "Holes, at a point near k = (0, 0, 0.05): the conductivity mass is 1.9, and α uses ⟨√m⟩² = 1.6, over 2 bands. Summed over the polar modes, α is 2.44, and with a mean phonon of 33 meV the length √(ħ/2mω) is 8.5 Å. The polaron is bound by 83.4 meV, and its mass is 3.0. The bands' mixing, which is left out, would make the polaron heavier.", "Each band within 0.12 eV of an edge is calculated out to 0.4 Å⁻¹ from it, and interpolated smoothly between the calculated directions. The conductivity mass is from the carriers' mean squared speed in those bands, by Boltzmann's weights. Their kT is set to two fifths of the phonons' energy, so that a parabolic band's current would be carried at that energy.", "For the coupling and the range of masses, a band is taken as a parabola in each direction, which understates α and the polaron's mass where it flattens further out. Where it doesn't reach the phonons' energy, the parabola is fitted where it comes nearest to that, and is rough. In the coupling, a split-off band counts by its Boltzmann factor at 300 K, or is left out if it's over 0.04 eV away and flat in some direction. A polaron's mass is the conductivity mass times the factor that Feynman's whole solution gives for the ellipsoid that best fits its band."]}, "run_times": {"this_property": ["Our DFT code, r²SCAN DFPT Γ-point phonons, permittivity and Born charges with their ground state (24 atoms, 45 k-points, 96-point k-mesh for the field's response in a reduced basis): 14 min on 16 vCPUs (AMD EPYC).", "Our DFT code, r²SCAN single point with band energies, 2 runs (24 atoms, 36 k-points): 29 s (bands at 64 k-points) and 34 s (bands at 71 k-points) on 16 vCPUs (AMD EPYC).", "Our DFT code, r²SCAN single point with band energies, 2 runs (24 atoms, 36 k-points, bands at 1 k-point): 27 s each on 4 vCPUs (AMD EPYC).", "Together these used 4.2 vCPU-hours."]}}